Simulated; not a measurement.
{"formula": "Y3Al5O12", "space_group": "Ia-3d", "property": "point defect", "of": {"defect": "Ru on Y's site"}, "method": {"name": "HSE06 supercell at one k-point, with the atoms relaxed from where r²SCAN left them after a search in PBEsol, and corrected for its size, with r²SCAN's changes of energy in a larger supercell of 160 atoms", "program": "VASP 6.6.1, with our DFT code for the band gap and the permittivities, and pydefect 0.10.1 for the correction", "known_error": "Twelve levels of V to Ni in five semiconductors, none an oxide or halide, lay 0.2 eV too near the valence band on average and up to 0.75; those tests had no larger supercell, no relaxation in the hybrid and no 4d or 5d guest. This method failed a later check on impurities of many sorts, though it would have passed without the cases in Ge. It missed 11 of 52 measured levels, and we allowed at most a fifth. With each missed one put at a band edge, it was off by 17% of the gap on average, and a guess of mid-gap by 24%. That leaves out 54 more, which it hadn't settled or hadn't been run for. Of the 33 in hosts other than Ge it missed 2, and was off by 9%, against that guess's 24%."}, "notes": ["Each charge's spin was chosen at a k-point that splits degenerate levels, and in PBEsol unless another came close there, so a higher one may be the true one. Only the nearest neighbours are listed, so longer bonds may be left out.", "The remaining notes are on the crystal's structure and ground state.", "The gap in r²SCAN is typically 20 to 30% too narrow, by our tests."], "caution": "Some of these results are doubtful; see the notes after them.", "values": {"host_band_gap_eV": 6.31, "stable_charges": [2, 1, 0, -1, -2, -3], "transition_levels": [{"charges": "+2/+1", "above_valence_band_eV": 0.87, "below_conduction_band_eV": 5.43}, {"charges": "+1/0", "above_valence_band_eV": 2.21, "below_conduction_band_eV": 4.09}, {"charges": "0/-1", "above_valence_band_eV": 3.75, "below_conduction_band_eV": 2.56}, {"charges": "-1/-2", "above_valence_band_eV": 5.22, "below_conduction_band_eV": 1.09}, {"charges": "-2/-3", "above_valence_band_eV": 6.1, "below_conduction_band_eV": 0.2}], "capture_of_a_carrier": {"charge_before": -1, "captures": "hole", "zero_phonon_line_eV": 3.75, "relaxation_energy_eV": 1.35, "mean_phonon_energy_meV": 55, "huang_rhys_factor": 24.6, "classical_barrier_to_nonradiative_capture_eV": 1.06, "emission_peak_if_radiative_eV": 2.4, "emission_width_at_300_K_eV": 0.72}}, "structure": {"cell": {"a": 12.01}, "sites": [["Y", "24c", 0.125, 0, 0.25], ["Al", "16a", 0, 0, 0], ["Al", "24d", 0.375, 0, 0.25], ["O", "96h", 0.0307, 0.0504, 0.6489]], "relaxed_in": "r²SCAN", "starting_structure": "a measured one from the Crystallography Open Database"}, "ground_state": {"method": "r²SCAN", "program": "our DFT code", "energy_above_hull_meV_per_atom": 0, "magnetic_order": "none"}, "notes_on_the_results": {"notes": ["Charges from +3 to −3 were calculated, in a supercell of 80 atoms whose images lie 10.4 Å apart. There, at one mean-value k-point, away from Γ, VASP relaxed 35 defect structures with PBEsol, and then, with r²SCAN, the best at each charge that the defect held. A relaxation stops, often at its first step in the second functional, once it is predicted to gain under 4 meV more in the first or 8 meV in the second, and that gain is counted. One that runs out of steps may have up to 50 meV left. The size correction (after Kumagai and Oba) uses a static permittivity of 11.1.", "VASP then relaxed the perfect cell and seven of the defect's structures in HSE06, on the same lattice. The perfect cell's atoms moved by up to 0.01 Å, which gained 0.02 eV, and the defect's structures were given the same moves beforehand. The valence-band top is the perfect cell's highest level, moved by r²SCAN's step from its k-point to the true top. The gap of 6.31 eV is HSE06's by our DFT code on r²SCAN's structure, plus the 0.05 eV by which relaxing widened it at the cell's k-point.", "With r²SCAN, VASP also relaxed the states that are stable or nearly so in a larger supercell, of 160 atoms whose images lie 12.0 Å apart, and corrected them likewise. That changed their energies by −0.18 eV at +3, −0.10 eV at +2, −0.05 eV at +1, 0.00 eV at 0, 0.00 eV at −1, −0.08 eV at −2 and −0.13 eV at −3. HSE06 wasn't run in that cell, and its energies at those charges are given the same changes.", "As the Fermi level rises through the gap, the defect's charge goes from +2 to +1, then 0, then −1, then −2, then −3. (+2/+1) lies 0.87 eV above the valence-band top and 5.43 eV below the conduction-band bottom. (+1/0) lies 2.21 eV above the valence-band top and 4.09 eV below the conduction-band bottom. (0/−1) lies 3.75 eV above the valence-band top and 2.56 eV below the conduction-band bottom. (−1/−2) lies 5.22 eV above the valence-band top and 1.09 eV below the conduction-band bottom. (−2/−3) lies 6.10 eV above the valence-band top and 0.20 eV below the conduction-band bottom.", "Counting from the valence-band top, the study from r²SCAN's energies, in HSE06's gap of 6.26 eV on r²SCAN's structure, has (+3/+2) at 0.30 eV; (+2/+1) at 1.38 eV; (+1/0) at 2.53 eV; (0/−1) at 3.95 eV; (−1/−2) at 5.26 eV; (−2/−3) at 6.04 eV.", "At a charge of −1, with two unpaired electrons and 90% of the atoms' spin on one Ru, it has 6 O at 2.17 to 2.40 Å, where Y had 8 O at 2.30 to 2.44 Å (of which 2 O are now 2.79 Å away). At a charge of −2, with one unpaired electron and 93% of the atoms' spin on one Ru, it has 4 O at 2.09 to 2.12 Å, where Y had 8 O at 2.30 to 2.44 Å (of which 4 O are now 3.13 to 3.27 Å away), and lies 1.0 Å off the site. At a charge of 0, with one unpaired electron and 90% of the atoms' spin on one Ru, it has 6 O at 2.06 to 2.34 Å, where Y had 8 O at 2.30 to 2.44 Å (of which 2 O are now 2.99 Å away), and lies 0.5 Å off the site. At a charge of −3, it has 4 O at 2.13 to 2.16 Å, where Y had 8 O at 2.30 to 2.44 Å (of which 4 O are now 3.21 to 3.39 Å away), and lies 1.1 Å off the site. At a charge of +1, it has 6 O at 2.06 to 2.14 Å, where Y had 8 O at 2.30 to 2.44 Å (of which 2 O are now 2.69 to 2.80 Å away), and lies 0.3 Å off the site.", "The defect's own relaxation in HSE06 gained 0.04 eV at +3, 0.02 eV at +2, 0.05 eV at +1, 0.01 eV at 0, 0.01 eV at −1, 0.02 eV at −2 and 0.02 eV at −3.", "At a charge of −1 the defect can capture a hole from the valence-band top, which frees 3.75 eV. The atoms then move, by 2.7 amu^½ Å in mass-weighted distance, and give 1.35 eV to phonons, so the emission peaks at 2.40 eV. Of that relaxation, 0.43 eV is the correction for the cell's size, mostly for the ions' polarisation beyond it. The motion and its forces are only those within the cell. By the forces that set off that motion, the phonons' mean energy is 55 meV, and so the Huang–Rhys factor is 25. That makes the band 0.64 eV wide at half its height in the cold, and 0.72 eV at 300 K. The two states' parabolas cross 1.1 eV up, which is the classical barrier to capture without light. Any error in HSE06's gap passes into these energies. Stiff modes rule the phonons' mean energy, so the Huang–Rhys factor is a lower bound. This isn't the light of a transition within Ru's own d or f shells, which wasn't calculated. In our one test, HSE06 put the emission of C in GaN 0.6 eV too low.", "At a charge of +1 at least one starting structure didn't settle, or rearranged the whole cell, and is left out. Where Ru has a partly filled d or f shell, its levels are less sure, since its starting structures and spins come from semilocal functionals, and a hybrid too can misplace such a shell. That near the conduction-band bottom, and at so high a charge, (−2/−3) may not lie in the gap at all, given the error of the correction for the cell's size.", "In r²SCAN another spin lay about as low at a charge of +3. The hybrid may not have been run with that spin, so such a charge may be more stable than it seems here.", "In the study in r²SCAN, the last electron at a charge of −3 is bound hardly more deeply, if at all, than one that traps itself in the perfect crystal, which gains perhaps 0.25 eV with its self-interaction avoided. So it may belong or pass to the host, and that charge may not be stable. HSE06 often makes so wide a gap too narrow, by a few tenths of an eV or, in the widest, by over 2 eV, so levels may lie further from one edge or both than is given, and one just inside the true gap may be missed.", "The functionals r²SCAN, HSE06 and DD-RSH-CAM agree that this defect can turn positive (a donor level) or negative (an acceptor level), but not on its charges: in r²SCAN and DD-RSH-CAM it is stable at a charge of +3, +2, +1, 0, −1, −2 and −3; in HSE06 at +2, +1, 0, −1, −2 and −3. A level counts here however deep it is, and needn't dope the crystal. Of the levels that can be compared, (+2/+1) differs most: r²SCAN, HSE06 and DD-RSH-CAM put it 22%, 14% and 22% of the way up their gaps, and differ by 8% of the gap. These results aren't independent: each hybrid starts from r²SCAN's structures and spins and tries no other charge, and r²SCAN takes HSE06's band edges.", "Across a series of dopants on Y's site in this crystal, r²SCAN, HSE06 and DD-RSH-CAM agree on the trend of the levels that all three give as values. Among 6 dopants, 28 pairs of those levels have the same charges and lie at least 5% of the gap apart in some functional, and all three put 28 of these pairs in the same order. That leaves out any level that one of them doesn't settle, on which they may agree less. On whether a dopant can turn positive, negative, both or neither anywhere in the gap, they agree for 5 of the 6 whose stable charges all three give."]}, "run_times": {"this_property": ["Our DFT code, r²SCAN single point (80 atoms, 3×3×3 k-mesh): 9 s on 16 vCPUs (AMD EPYC).", "Our DFT code, HSE06 single point with band energies (80 atoms, 2×2×2 k-mesh, bands at 1 k-point): 2.5 min on 32 vCPUs (AMD EPYC).", "Our DFT code, r²SCAN single point with band energies (80 atoms, 3×3×3 k-mesh, bands at 4 k-points): 14 s on 16 vCPUs (AMD EPYC).", "Our DFT code, r²SCAN DFPT Γ-point phonons, permittivity and Born charges with their ground state (80 atoms, 3×3×3 k-mesh, further k-points of its own for the field's response): 4.8 min on 16 vCPUs (AMD EPYC).", "pydefect, finite-size charge corrections, 51 runs: 2 to 4 s each on 4 vCPUs, summing to 1.9 min.", "Its runs, timed or not, include those on the perfect crystal, and the semilocal search for the defect's structures."]}}